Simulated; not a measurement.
{"reaction": "[Hg(H₂O)₆]²⁺ + C₂O₄²⁻ ⇌ [Hg(C₂O₄)(H₂O)₃] + 3 H₂O", "what": "Binding of C₂O₄²⁻, to give Hg(II) with 1 × oxalate, at a net charge of 0", "ligand": {"name": "oxalate", "as_a_neutral_molecule": "C₂H₂O₄", "SMILES_without_its_movable_protons,_and_with_its_donors_numbered": "[O-:1]C(=[O:2])C([O-:3])=[O:4]"}, "about": "An equilibrium in water at 25 °C and infinite dilution, of the sort that decides what wet etches, cleans and polishes dissolve and keep in solution. A complex here has one central atom, and is given in its lowest form found, with whatever number of bound waters that has. Ions and ligands are crossed to fill series, so many of these species would really precipitate, polymerise or react further, or form too slowly to be seen, and none of that is considered.", "series": ["Binding of C₂O₄²⁻, to give M(II) with 1 × oxalate, at a net charge of 0", "Binding of L, with a charge of −2, to give Hg(II) with 1 × L, at a net charge of 0", "Binding of C₂O₄²⁻, to give Hg(II) with n × oxalate, at a net charge of +2 − 2n"], "method": {"solvent": "There are two models of the water, both inside a continuum. The fuller one gives each solute 12 explicit outer waters, beyond any that are bound to its centre. The other has no outer waters. The continuum has no hydrogen bonds, and hydrates small or highly charged ions too weakly, so without outer waters a reaction that neutralises charge is often too favourable by many powers of ten.", "structures": "The learned potential OrbMol-v2, with a cheap continuum and corrections from DFT, searched the number of bound waters, the donors, the protons' places, the shape and the conformation. The lowest forms were then relaxed in B3LYP-D4 by PySCF, in C-PCM water with SMD's radii, with def2-SVP on H to F, def2-TZVP on heavier atoms (less the main groups' f functions), and diffuse functions on N, chalcogens and halogens. They were ranked by their free energy in ωB97M-V, the main method, less 8 kJ/mol for each bound water, which is our estimate of its gain from outer waters. The lowest was given outer waters, as were any close second and any likely form with one or two more bound waters, which may last only among outer ones. The lowest of those was then taken, by that method and the potential's vibrations, or by DFT's own where those were in doubt. It's used in every method. The model with no outer waters uses the form from which that cluster was begun, which needn't be its own lowest. Except under its clusters, a species is described below as it is with no outer waters.", "outer_waters": "The learned potential searched about 250 arrangements of the outer waters on that form, and B3LYP-D4 relaxed the whole of the likeliest cluster in which the solute keeps its protons and ligands. Its vibrations are from one-sided differences of DFT's forces, less the potential's estimate of their anharmonic error. A solute X has the chemical potential of X(H₂O)₁₂, less that of (H₂O)₁₂ at a twelfth of the liquid's concentration. One minimum so stands for the liquid's many arrangements. Bound waters may come off as it relaxes, which leaves more than 12 outer ones, and those further ones are subtracted at water's own chemical potential. The solute's conformation isn't searched again among the waters, so it may keep an inner hydrogen bond that they would really open. A free ligand, or an ion with only water's ligands, usually has the mean of two or three independent searches. Any CCSD(T) value with outer waters is ωB97M-V's, plus what CCSD(T) changes in the reaction without them, in which each proton is for this counted as H₃O⁺ less H₂O. There is none if a species has another form among the waters.", "free_energies": "All methods share the terms for nuclear motion: a rigid rotor with B3LYP-D4's unscaled harmonic vibrations, from differences of its forces, with Grimme's free-rotor entropy for modes under about 100 cm⁻¹. Small imaginary wavenumbers, which waters' nearly free turns often give, count as real. The terms include the spin's multiplicity and the symmetry number, which for a complex and its clusters is that of its donors on the nearest ideal polyhedron, halved if it's chiral and its ligand isn't. A linear complex has the whole molecule's, if that is larger. Other forms, conformers and orbital degeneracy aren't counted. Solutes are at 1 mol/L, and water is the pure liquid.", "energies": "Final energies are single points by PySCF, in the def2-TZVPD basis with density fitting, in SMD's continuum of water at 25 °C, with SMD18's radii for Br and I and at least 2 Å for each metal. Elements past Kr have def2's scalar-relativistic core potentials, and there is no other relativity, no spin–orbit coupling and no counterpoise correction. The second continuum is C-PCM, with 1.2 times the van der Waals radii (1.32 Å for H, and at least 2.4 Å for metals) and no surface tensions. The values in a vacuum are on the same structures. There most ions with two or more negative charges don't bind their last electrons, which only the basis holds in. CCSD(T) is a composite estimate of its basis limit in a vacuum, with ωB97M-V's solvation energy added: Hartree–Fock in quadruple zeta, MP2's correlation extrapolated from triple and quadruple zeta (both by PySCF), and Psi4's DLPNO-CCSD(T) less its local MP2 in triple zeta, with its normal cut-offs, but for a tight one on pairs and looser ones on triples. The bases are jun-cc-pV(n+d)Z for H, B to F and Al to Cl, cc-pwCVnZ for the d block, and aug-cc-pwCVnZ less its highest diffuse shell for the heavier p block, with core potentials from Cu on. The d block's outer cores and the heavier p block's d shells are correlated, and other cores are frozen. On 14 small reactions of ours, the local approximation was 0.014 eV (0.6% of their mean size) from canonical CCSD(T) on average, and at most 0.04 eV (3%), and bound every complex a little too weakly.", "water": "With outer waters, a water molecule's chemical potential is the step from (H₂O)₁₂ to (H₂O)₁₃, by the means of about 16 searches of each. Without them, it's that of one molecule in the continuum, at 55.34 mol/L.", "properties": "Charges, spins and Wiberg's bond orders are of ωB97M-V's orbitals in SMD, in intrinsic atomic orbitals that are built on the free atoms' Hartree–Fock orbitals. The frontier levels are that calculation's too, where the lowest empty one is often a diffuse state, and the dipole is about the centre of mass.", "tests": "Of 464 species that were searched again with twice the starts, 13 came out over 14 kJ/mol lower with outer waters, which is 2.5 powers of ten in a constant, and 13 as much higher. The largest fall was 25 kJ/mol. Of 925 searches of outer waters on ions that had several, 1 ended over 25 kJ/mol above their middle one, or the lower of two. Such a stray is left out, but wouldn't be noticed in a complex with a ligand, which nearly always has only one. In 189 reactions with no outer waters, ωB97M-V/def2-QZVPPD was 2.9 kJ/mol from the main method on average (4.2% of their free energies' mean size). In 189 reactions with no outer waters, ωB97M-V by Psi4 was 0.9 kJ/mol from the main method on average (1.3% of their free energies' mean size).", "runs": "The runs below include those on rival forms, whose warnings needn't apply to the forms that are used."}, "results": [{"model": "with 12 outer waters", "equation": "[Hg(H₂O)₆]²⁺ + C₂O₄²⁻ ⇌ [Hg(C₂O₄)(H₂O)₃] + 3 H₂O", "known_error": "Against 553 binding constants that were measured, or follow from measured constants, ωB97M-V's values with 12 outer waters were 2.5 powers of ten off on average (50% of their mean size), with a mean error of +1.8. The other methods' average misses were: PBE0-D3(BJ) 3.3, r²SCAN-D4 2.9, CCSD(T) 2.5 (on 131). Between like-charged cases that differ only in the ion or the ligand, the 2741 changes were off by 67% of their measured mean size, and 92% of the 1754 of a power of ten or more had the right sign. Within one oxidation state, the 2708 changes were off by 67% of their measured mean size, and 92% of the 1736 of a power of ten or more had the right sign. The check of ωB97M-V, whose marks were 2 powers of ten, 50% and 85%, was missed. For the 172 with a ligand that we class, like this one, as binding by two donors, the mean error was +2.3, with a standard deviation of 1.8. For the 77 with this case's charges, the mean error was +2.1, with a standard deviation of 2.1. For the 16 with this ion, the mean error was +0.4, with a standard deviation of 3.3. For the 9 with this ligand, the mean error was +1.9, with a standard deviation of 1.5.", "scatter": "Independent searches of one solute's outer waters scatter by about 6 kJ/mol, which here is a standard deviation of about 1.4 in the value.", "log₁₀ K of binding": {"ωB97M-V": 6.6, "PBE0-D3(BJ)": 7.4, "r²SCAN-D4": 7.5, "CCSD(T)": 10.8}, "agreement": "The 4 methods agree in sign, and span 4.2, or 64% of ωB97M-V's value. They share the structures and the model of the water, whose errors aren't in that spread."}, {"model": "with no outer waters", "equation": "[Hg(H₂O)₆]²⁺ + C₂O₄²⁻ ⇌ [Hg(C₂O₄)(H₂O)₃] + 3 H₂O", "known_error": "Against 553 binding constants that were measured, or follow from measured constants, ωB97M-V's values with no outer waters were 9.3 powers of ten off on average (185% of their mean size), with a mean error of +9.3. The other methods' average misses were: PBE0-D3(BJ) 10.0, r²SCAN-D4 10.1, LC-ωPBE-D3(BJ) 10.4, CCSD(T) 9.1 (on 188). Between like-charged cases that differ only in the ion or the ligand, the 2741 changes were off by 121% of their measured mean size, and 93% of the 1754 of a power of ten or more had the right sign. Within one oxidation state, the 2708 changes were off by 120% of their measured mean size, and 93% of the 1736 of a power of ten or more had the right sign. The check of ωB97M-V, whose marks were 2 powers of ten, 50% and 85%, was missed. For the 172 with a ligand that we class, like this one, as binding by two donors, the mean error was +9.8, with a standard deviation of 4.6. For the 77 with this case's charges, the mean error was +10.2, with a standard deviation of 3.4. For the 16 with this ion, the mean error was +5.6, with a standard deviation of 5.1. For the 9 with this ligand, the mean error was +8.8, with a standard deviation of 1.9.", "log₁₀ K of binding": {"ωB97M-V": 14.6, "PBE0-D3(BJ)": 15.0, "r²SCAN-D4": 14.9, "LC-ωPBE-D3(BJ)": 15.6, "CCSD(T)": 18.8}, "agreement": "The 5 methods agree in sign, and span 4.2, or 29% of ωB97M-V's value. They share the structures and the model of the water, whose errors aren't in that spread.", "in_another_continuum": {"ωB97M-V in C-PCM": 20.0}}], "free_energy's_parts_kJ_per_mol": {"ωB97M-V energy in a vacuum": -1476.6, "ωB97M-V SMD solvation": 1435.7, "B3LYP-D4 nuclear motion, with spin and symmetry": -42.4, "total with no outer waters": -83.3, "ωB97M-V change to the model with outer waters": 45.5, "total with 12 outer waters": -37.8}, "species": [{"species": "[Hg(H₂O)₆]²⁺", "spin": "singlet", "coordination_number": 6, "shape": "octahedral", "bonds_to_the_centre": [{"donor": "H₂O", "B3LYP-D4_lengths_Å": [2.402, 2.407, 2.409, 2.412, 2.415, 2.415], "ωB97M-V_bond_orders": [0.13, 0.12, 0.12, 0.12, 0.12, 0.12]}], "ωB97M-V_charges_e": {"Hg": 1.53, "H₂O, on average": 0.08}, "most_positive_proton": {"on": "O", "ωB97M-V_charge_e": 0.434, "B3LYP-D4_bond_length_Å": 0.972}, "ωB97M-V_levels_eV": {"highest filled": -11.367, "lowest empty": -0.404}, "ωB97M-V_dipole_D": 6.81, "ωB97M-V_SMD_solvation_energy_kJ_per_mol": -915.9, "CCSD_T1_diagnostic": 0.012, "B3LYP-D4_zero_point_energy_kJ_per_mol": 376.8, "B3LYP-D4_symmetric_stretch_of_the_bonds_to_the_centre_cm⁻¹": 297, "symmetry_number": 24, "searched": {"relaxations by the learned potential": 264, "constitutions ranked by DFT": 12, "forms that DFT began to relax": 9}, "other_forms": [{"form": "[Hg(H₂O)₇]²⁺", "spin": "singlet", "shape": "capped octahedral", "donors": {"H₂O": 7}, "free_energy_above_it_with_no_outer_waters_kJ_per_mol": {"ωB97M-V": 3.3, "PBE0-D3(BJ)": 9.0, "r²SCAN-D4": 0.2, "LC-ωPBE-D3(BJ)": 9.9}}, {"form": "[Hg(H₂O)₅]²⁺", "spin": "singlet", "shape": "trigonal bipyramidal", "donors": {"H₂O": 5}, "free_energy_above_it_with_no_outer_waters_kJ_per_mol": {"ωB97M-V": 6.7, "PBE0-D3(BJ)": 5.3, "r²SCAN-D4": 10.8, "LC-ωPBE-D3(BJ)": 2.3}}], "forms_compared_with_outer_waters": {"about": "Each is from its own search, and as DFT left it. Their free energies are by ωB97M-V and the learned potential's vibrations, and are unsure by about 10 kJ/mol. ", "forms": [{"form": "[Hg(H₂O)₆]²⁺", "spin": "singlet", "shape": "octahedral", "donors": {"H₂O": 6}, "free_energy_kJ_per_mol": 0}, {"form": "[Hg(H₂O)₇]²⁺", "spin": "singlet", "shape": "capped octahedral", "donors": {"H₂O": 7}, "free_energy_kJ_per_mol": 2}]}, "its_clusters_with_outer_waters": [{"hydrogen_bonds_given_to_the_outer_waters": 11, "hydrogen_bonds_taken_from_them": 4, "ωB97M-V_charge_on_them_e": 0.54, "B3LYP-D4_bonds_to_the_centre_Å": {"H₂O": [2.386, 2.406, 2.412, 2.422, 2.432, 2.455]}, "ωB97M-V_chemical_potential_less_that_with_no_outer_waters_kJ_per_mol": -19.4}, {"hydrogen_bonds_given_to_the_outer_waters": 11, "hydrogen_bonds_taken_from_them": 3, "ωB97M-V_charge_on_them_e": 0.63, "B3LYP-D4_bonds_to_the_centre_Å": {"H₂O": [2.362, 2.407, 2.408, 2.448, 2.449, 2.476]}, "ωB97M-V_chemical_potential_less_that_with_no_outer_waters_kJ_per_mol": -22.4}]}, {"species": "C₂O₄²⁻", "spin": "singlet", "ωB97M-V_most_negative_donor's_charge_e": -0.78, "ωB97M-V_levels_eV": {"highest filled": -8.676, "lowest empty": 1.176}, "ωB97M-V_dipole_D": 0.0, "ωB97M-V_SMD_solvation_energy_kJ_per_mol": -932.7, "CCSD_T1_diagnostic": 0.0196, "B3LYP-D4_zero_point_energy_kJ_per_mol": 61.3, "symmetry_number": 4, "searched": {"relaxations by the learned potential": 176, "constitutions ranked by DFT": 1, "forms that DFT began to relax": 2}, "its_clusters_with_outer_waters": [{"hydrogen_bonds_given_to_the_outer_waters": 0, "hydrogen_bonds_taken_from_them": 8, "ωB97M-V_charge_on_them_e": -0.58, "ωB97M-V_chemical_potential_less_that_with_no_outer_waters_kJ_per_mol": -24.8}, {"hydrogen_bonds_given_to_the_outer_waters": 0, "hydrogen_bonds_taken_from_them": 8, "ωB97M-V_charge_on_them_e": -0.53, "ωB97M-V_chemical_potential_less_that_with_no_outer_waters_kJ_per_mol": -19.6}, {"hydrogen_bonds_given_to_the_outer_waters": 0, "hydrogen_bonds_taken_from_them": 8, "ωB97M-V_charge_on_them_e": -0.59, "ωB97M-V_chemical_potential_less_that_with_no_outer_waters_kJ_per_mol": -25.5}]}, {"species": "[Hg(C₂O₄)(H₂O)₃]", "spin": "singlet", "coordination_number": 5, "shape": "distorted square pyramidal", "opposite_each_other": ["H₂O and carboxyl O of C₂O₄"], "bonds_to_the_centre": [{"donor": "carboxyl O of C₂O₄", "B3LYP-D4_lengths_Å": [2.276, 2.282], "ωB97M-V_bond_orders": [0.19, 0.18]}, {"donor": "H₂O", "B3LYP-D4_lengths_Å": [2.354, 2.419, 2.422], "ωB97M-V_bond_orders": [0.13, 0.12, 0.11]}], "ωB97M-V_charges_e": {"Hg": 1.51, "C₂O₄": -1.74, "H₂O, on average": 0.08}, "most_positive_proton": {"on": "O", "ωB97M-V_charge_e": 0.438, "B3LYP-D4_bond_length_Å": 0.973}, "ωB97M-V_levels_eV": {"highest filled": -9.603, "lowest empty": -0.222}, "ωB97M-V_dipole_D": 28.09, "ωB97M-V_SMD_solvation_energy_kJ_per_mol": -320.5, "CCSD_T1_diagnostic": 0.0182, "B3LYP-D4_zero_point_energy_kJ_per_mol": 253.9, "symmetry_number": 1, "searched": {"relaxations by the learned potential": 220, "constitutions ranked by DFT": 29, "forms that DFT began to relax": 9}, "other_forms": [{"form": "[Hg(C₂HO₄)(OH)(H₂O)]", "spin": "singlet", "shape": "T-shaped", "donors": {"carboxyl O of C₂HO₄": 1, "OH": 1, "H₂O": 1}, "the_ligands'_movable_protons_are_on": {"carboxyl O": 1}, "free_energy_above_it_with_no_outer_waters_kJ_per_mol": {"ωB97M-V": 2.3, "PBE0-D3(BJ)": -11.9, "r²SCAN-D4": -7.5, "LC-ωPBE-D3(BJ)": -5.6}}, {"form": "[Hg(C₂HO₄)(OH)]", "spin": "singlet", "shape": "linear", "donors": {"carboxyl O of C₂HO₄": 1, "OH": 1}, "the_ligands'_movable_protons_are_on": {"carboxyl O": 1}, "free_energy_above_it_with_no_outer_waters_kJ_per_mol": {"ωB97M-V": -2.5, "PBE0-D3(BJ)": -19.1, "r²SCAN-D4": -10.8, "LC-ωPBE-D3(BJ)": -13.5}}], "B3LYP-D4_harmonic_wavenumbers_cm⁻¹": "11i 3i 14 38 54 65 67 72 78 89 92 130 190 220 232 285 357 427 460 488 494 495 513 524 566 573 766 855 886 1315 1419 1570 1572 1574 1646 1648 3736 3739 3743 3811 3815 3821", "B3LYP-D4_atoms_Å": "Hg 0.000 0.000 0.000; O 0.572 -2.056 -0.791; C 0.573 -2.170 -2.065; O 0.868 -3.205 -2.676; C 0.170 -0.900 -2.912; O -0.121 0.168 -2.273; O 0.159 -1.005 -4.145; O -1.900 0.748 1.171; O 0.950 2.212 0.263; O 0.873 -0.508 2.198; H -1.640 1.027 2.066; H -2.255 1.549 0.750; H 1.709 2.313 -0.336; H 1.321 2.309 1.156; H 1.622 0.082 2.389; H 1.256 -1.401 2.181", "forms_compared_with_outer_waters": {"about": "Each is from its own search, and as DFT left it. Their free energies are by ωB97M-V and the learned potential's vibrations, and are unsure by about 10 kJ/mol. ", "forms": [{"form": "[Hg(C₂O₄)(H₂O)₃]", "spin": "singlet", "shape": "trigonal bipyramidal", "donors": {"carboxyl O of C₂O₄": 2, "H₂O": 3}, "free_energy_kJ_per_mol": 0}, {"form": "[Hg(C₂O₄)(H₂O)₄]", "spin": "singlet", "shape": "octahedral", "donors": {"carboxyl O of C₂O₄": 2, "H₂O": 4}, "free_energy_kJ_per_mol": 3}, {"form": "[Hg(C₂HO₄)(OH)(H₂O)₂]", "spin": "singlet", "shape": "seesaw", "donors": {"carboxyl O of C₂HO₄": 1, "OH": 1, "H₂O": 2}, "the_ligands'_movable_protons_are_on": {"carboxyl O": 1}, "free_energy_kJ_per_mol": 33}]}, "its_clusters_with_outer_waters": [{"hydrogen_bonds_given_to_the_outer_waters": 6, "hydrogen_bonds_taken_from_them": 7, "ωB97M-V_charge_on_them_e": 0.08, "B3LYP-D4_bonds_to_the_centre_Å": {"carboxyl O of C₂O₄": [2.307, 2.309], "H₂O": [2.269, 2.423, 2.451]}, "ωB97M-V_chemical_potential_less_that_with_no_outer_waters_kJ_per_mol": -25.9}], "the_first_cluster's_B3LYP-D4_atoms_Å": "Hg 0.000 0.000 0.000; O -0.249 -2.163 -0.763; C 0.251 -2.403 -1.899; O 0.368 -3.545 -2.388; C 0.752 -1.172 -2.735; O 0.587 -0.025 -2.233; O 1.294 -1.377 -3.845; O -1.622 1.001 1.232; O 1.474 1.912 0.204; O 1.146 -0.979 1.933; H -1.482 0.638 2.151; H -1.360 1.963 1.261; H 2.086 1.958 -0.584; H 2.064 1.664 0.958; H 1.940 -0.405 2.062; H 1.480 -1.877 1.686; O 0.661 -5.232 -0.215; H 0.486 -4.717 -1.040; H 1.188 -5.994 -0.501; O 3.174 0.836 2.061; H 3.910 0.651 1.422; H 3.577 1.223 2.852; O -0.631 3.488 1.005; H -0.424 3.969 1.820; H 0.224 3.097 0.707; O 3.831 -2.721 -3.329; H 3.113 -2.147 -3.654; H 3.460 -3.620 -3.477; O -0.994 -0.268 3.516; H -0.166 -0.607 3.102; H -0.704 0.278 4.262; O 1.202 -3.305 -5.864; H 1.188 -2.628 -5.150; H 1.770 -2.928 -6.552; O 2.154 -3.397 1.143; H 1.612 -4.102 0.699; H 2.729 -3.858 1.770; O 3.361 1.985 -1.709; H 3.223 1.535 -2.576; H 3.991 1.415 -1.215; O 4.801 0.275 -0.017; H 4.337 -0.565 -0.300; H 5.747 0.071 0.014; O 3.312 -1.764 -0.782; H 2.967 -2.428 -0.146; H 3.520 -2.232 -1.623; O 2.994 0.815 -4.215; H 2.379 0.048 -4.161; H 3.818 0.449 -4.572; O 2.259 -4.988 -3.867; H 2.004 -4.597 -4.731; H 1.610 -4.567 -3.265"}], "run_times": ["a search by a learned potential (OrbMol-v2, with a cheap continuum), with single points by B3LYP-D4 in C-PCM water in PySCF, 3 runs (3 to 19 atoms): 18 to 191 s each on 8 vCPUs (AMD EPYC).", "relaxation of the likeliest forms by B3LYP-D4 in C-PCM water, in PySCF, 4 runs (19 to 22 atoms): 217 to 1,120 s each on 8 vCPUs (AMD EPYC, Intel Xeon).", "a search by a learned potential (OrbMol-v2, with a cheap continuum), with single points and forces by B3LYP-D4 in C-PCM water in PySCF (22 atoms): 355 s on 8 vCPUs (AMD EPYC).", "relaxation of the likeliest forms by B3LYP-D4 in C-PCM water, in PySCF, 2 runs (3 to 6 atoms): 17 to 27 s each on 4 vCPUs (AMD EPYC).", "vibrations by B3LYP-D4 in C-PCM water, in PySCF, 3 runs (3 to 10 atoms): 5 to 217 s each on 4 vCPUs (AMD EPYC, Intel Xeon).", "def2-TZVPD single points in PySCF, in four functionals in SMD water, and in ωB97M-V also in C-PCM and a vacuum, 12 runs (3 to 22 atoms): 11 to 863 s each on 4 vCPUs (AMD EPYC, Intel Xeon).", "vibrations by B3LYP-D4 in C-PCM water, in PySCF, 6 runs (13 to 22 atoms): 173 to 445 s each on 16 vCPUs (AMD EPYC, Intel Xeon).", "a search of outer waters by a learned potential (OrbMol-v2, with a cheap continuum), 10 runs (42 to 58 atoms): 415 to 1,247 s each on 32 vCPUs (AMD EPYC, Intel Xeon).", "relaxation with outer waters by B3LYP-D4 in C-PCM water, in PySCF, 10 runs (42 to 58 atoms): 591 to 2,362 s each on 16 vCPUs (AMD EPYC, Intel Xeon).", "def2-TZVPD single points in PySCF, in three functionals in SMD water, 4 runs (52 to 58 atoms): 706 to 980 s each on 32 vCPUs (AMD EPYC, Intel Xeon).", "def2-TZVPD single points in PySCF, in three functionals in SMD water, 6 runs (42 to 55 atoms): 539 to 1,206 s each on 16 vCPUs (AMD EPYC, Intel Xeon).", "vibrations with outer waters by B3LYP-D4 in C-PCM water, in PySCF, 9 runs (42 to 55 atoms): 1,340 to 2,951 s each on 32 vCPUs (AMD EPYC, Intel Xeon).", "a search by a learned potential (OrbMol-v2, with a cheap continuum), with single points and forces by B3LYP-D4 in C-PCM water in PySCF (22 atoms): 441 s on 16 vCPUs (Intel Xeon).", "a search for forms with more bound waters by a learned potential (OrbMol-v2, with a cheap continuum), with single points by B3LYP-D4 in C-PCM water in PySCF (19 atoms): 40 s on 8 vCPUs (Intel Xeon)."]}